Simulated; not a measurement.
{"formula": "POF3", "space_group": "P-3m1", "property": "spin–orbit splittings at the band edges", "method": {"name": "r²SCAN with spin–orbit coupling", "program": "dft", "known_error": "In our tests on 11 semiconductors with no atom heavier than tellurium, r²SCAN's split-off energies were typically 5% under the measured ones (in Carrier and Wei, arXiv:cond-mat/0403409), while its gaps are usually too narrow, and its spin splittings have had only one test against measurement (Sakano et al., arXiv:1205.3005)."}, "notes": ["The bands, and so the gap, were made self-consistent with spin–orbit coupling, with no atom moved.", "The crystal has an inversion, which with time reversal keeps every level twofold, so no band's spins are split.", "The remaining notes are on the crystal's structure and ground state.", "In a crystal of molecules, the gap in r²SCAN+rVV10 was typically 35 to 45% narrower than by G₀W₀ in our tests."], "caution": "The crystal's structure or ground state is in some doubt; see the notes after the results.", "structure": {"cell": {"a": 5.224, "c": 5.894}, "sites": [["P", "2d", "1/3", "2/3", 0.1855], ["O", "2d", "1/3", "2/3", 0.9396], ["F", "6i", 0.1826, 0.8174, 0.3008]], "relaxed_in": "r²SCAN+rVV10", "starting_structure": "a calculated one from the Alexandria database"}, "values": {"r²SCAN_gap_without_the_coupling_eV": 6.86, "r²SCAN_gap_with_the_coupling_eV": 6.86, "valence_top_at": "K", "conduction_bottom_at": "Γ", "valence_spin_splitting_meV": 0, "valence_spin_splitting_coefficient_α_eV_Å": 0, "conduction_spin_splitting_meV": 0, "conduction_spin_splitting_coefficient_α_eV_Å": 0}, "ground_state": {"method": "r²SCAN+rVV10", "program": "dft", "energy_above_hull_meV_per_atom": 0, "magnetic_order": "none"}, "notes_on_the_results": {"notes": ["Without the coupling, neither edge is a threefold level that lies clear of the other bands, so no split-off energy is given.", "The remaining notes are on the crystal's structure and ground state.", "Learned potentials relaxed some other structures of this formula and put them higher, and DFT didn't calculate them, so one may still be lower."]}, "run_times": {"this_property": ["r²SCAN single point, 2 runs (10 atoms): 5 s (100 k-points) and 9 s (336 k-points) on 4 vCPUs (Intel Xeon).", "r²SCAN single point with band energies, 2 runs (10 atoms, 100 k-points): 9 s (bands at 16 k-points) and 10 s (bands at 79 k-points) on 4 vCPUs (Intel Xeon).", "r²SCAN+SOC single point with band energies (10 atoms, 100 k-points, with a search for the band edges over many further k-points): 7 s on 16 vCPUs (Intel Xeon).", "Together these used 4.1 vCPU-minutes."]}}